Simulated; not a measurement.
{"formula": "RhPtZnGa", "space_group": "F-43m", "property": "Bader charges", "method": {"name": "r²SCAN, with Bader's analysis of the density", "program": "our DFT code", "known_error": "In our tests on over 100 crystals, our DFT code's and VASP's mean charges of an element differed by 0.01 e in the median, and by about 0.3 e at most, in perchlorates, where our DFT code's match a calculation with all the electrons."}, "notes": ["A Bader charge is not an oxidation state: in a salt it's usually smaller, and in an alloy it also counts how the atoms share the space.", "Our own script averages the atoms' charges, and gives any maximum of the density on a bond between two like atoms of a non-metal or metalloid to those atoms.", "Electrons between the atoms, as in an electride, count as an atom's unless the density has a maximum there.", "The values leave out spin–orbit coupling."], "structure": {"cell": {"a": 6.049}, "sites": [["Rh", "4a", 0, 0, 0], ["Pt", "4b", 0.5, 0.5, 0.5], ["Zn", "4c", 0.25, 0.25, 0.25], ["Ga", "4d", 0.75, 0.75, 0.75]], "relaxed_in": "r²SCAN", "starting_structure": "a calculated one from the Alexandria database"}, "values": {"mean_charges_e": {"Rh": -0.46, "Pt": -0.93, "Zn": 0.62, "Ga": 0.78}, "mean_basin_volumes_Å3": {"Rh": 16.0, "Pt": 18.7, "Zn": 10.0, "Ga": 10.6}}, "ground_state": {"method": "r²SCAN", "program": "our DFT code", "energy_above_hull_meV_per_atom": 53, "magnetic_order": "none"}, "run_times": {"this_property": ["Our DFT code, r²SCAN single point with Bader charges (4 atoms, 16×16×16 k-mesh): 22 s on 4 vCPUs (Intel Xeon)."]}}